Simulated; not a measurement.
{"film": "amorphous InGaZnO₄ (cooled at 3 K/ps)", "defect": "an oxygen vacancy", "method": "Plane-wave PAW DFT in VASP 6.6.1, with the potentials In_d, Ga_d_GW, Zn, O and H, at 450 eV, in a periodic amorphous cell of about 72 metal atoms, made self-consistent at the one k-point (¼, ¼, ¼). Each run begins with a rough one in PBEsol, which in a charged cell gives a BRMIX warning, as it starts from neutral atoms. Every run is a single point at a structure that r²SCAN relaxed in our DFT code, in a cell that a learned potential had quenched. A defect's structure is a minimum from a search about one site. It needn't be the lowest there, nor its charge the stable one. The cell has one defect for about 100 O, and a uniform background cancels any charge. Its O are matched to the perfect film's by the least movement, which also names any vacant site, and a distance from the defect is from the nearest of that site and its H. r²SCAN and LAK are meta-GGAs, and HSE06 is a screened hybrid. A quadrupole coupling, as NMR sees it, is C_Q = eQV_zz/h, where V_zz is the largest principal value in size of the electric field gradient at the nucleus, with the atoms at rest and no spin. η is that tensor's asymmetry, from 0 to 1, and near 1 the sign of C_Q means little. Q is 2.85783 for ²H, −25.58 for ¹⁷O, 772 for ¹¹⁵In, 107 for ⁷¹Ga and 122 for ⁶⁷Zn, in mb (Pyykkö, Mol. Phys. 116, 1328, 2018), the last good to 8%. The cores are frozen, so their polarisation is left out. The atoms described are any H, any hydroxyl's O, the nearest metal to any H on metal and, where electrons are trapped, the nearby metal or pair of metals whose spheres gain most s electrons in r²SCAN. Beside an H, those must also match the metals that hold the electrons in our DFT code. If that leaves no O or no metal, the most changed one is added, which is that within 4 Å whose 1s level the defect moves most, up or down. In, Ga and Zn count as bonded to O within 2.65, 2.35 and 2.5 Å, and to H within 2.45, 2.2 and 2.25, and H to O within 1.3.", "film's_making": "The film is modelled by 8 cubic, periodic and stoichiometric cells of 168 atoms, with no surface and no hydrogen of their own. A learned potential cooled each from a melt, at 3 K/ps from 1,900 to 700 K, at no pressure. r²SCAN relaxed the cells to zero pressure, though a cube keeps a shear stress of about 1 GPa, and aged them: it put a vacancy (neutral, and +2) or a proton at each O, or a hydride beside each metal atom, relaxed, undid that and relaxed again, and kept any form that was over 0.04 eV lower with no O–O or metal–metal bond. A wider search can still find lower ones. A sputtered or ALD film isn't made so, and its structure may differ.", "known_errors": "Against PySCF's r²SCAN with all electrons in 11 small molecules, the gradients at In, Ga and Zn were on average 10 to 12% too small with the usual potentials, and 2 to 4% with semicore ones, which free the next s and p shells. With either they were about 4% too small at O, and 3% too large at H. In four cells of amorphous InGaZnO₄, semicore potentials raised In's by 10%, Ga's by 9% and Zn's by 4%. No value here is corrected for that. In five defects' cells with the usual potentials, a cutoff of 600 eV or four k-points moved an element's in r²SCAN by under 1% on average. No larger cell was tried, and no second code has repeated a film.", "lab_check": "Against seven measured couplings of Zn, Ga and O in crystalline oxides and hydroxides, r²SCAN's median miss was 20%, which misses our bar of 15%, LAK's 20% and HSE06's 18%. r²SCAN's were 20 to 26% too small at three Ga, 43% at the one Zn, and up to 17% too large at three O. With semicore potentials, which we tried afterwards, its median miss was 18%. We found none at In or H, or in a film.", "series": "Quadrupole couplings: oxygen vacancies in amorphous InGaZnO₄ (cooled at 3 K/ps)", "cell": {"name": "cell 6, site 120", "atoms_with_no_defect": "In24 Ga24 Zn24 O96", "side_Å": 12.9, "film's_density_g/cm³": 5.88}, "charge": "+2", "metals_about_the_vacant_site_in_the_perfect_film": "In2Ga", "atoms_within_4_Å_of_the_defect_or_described_below,_by_their_numbers_in_this_cell,_xyz_in_Å": "the vacant site: 0.00 0.00 0.00; O 75: 0.07 -1.05 1.69; Ga 43: 0.60 0.77 2.13; O 122: 2.10 0.69 1.04; In 5: 0.03 -2.47 0.10; Zn 62: 2.48 -0.31 -0.82; O 82: -1.24 -1.88 -1.57; In 3: -2.19 0.09 -1.83; O 150: 1.85 -2.05 -0.90; O 116: -1.45 2.00 -1.61; O 118: -2.98 -0.74 0.04; O 74: 0.50 2.83 1.29; O 119: -1.14 1.12 2.74; Zn 61: -2.70 0.21 1.68; O 141: 2.25 1.11 -2.05; In 15: 2.08 2.49 -0.27; Ga 45: -1.05 -1.93 2.91; Zn 67: -1.37 2.89 1.84; O 99: -2.99 2.17 0.90; O 133: -1.39 -3.29 1.70", "about_this_form": ["A wider search in r²SCAN has since found a lower form at this site and charge.", "The film doesn't go back once this defect is undone, so its changes include a lasting rearrangement."], "nuclei": [{"nucleus": "¹⁷O of atom 122", "is": "the most changed O within 4 Å", "neighbours_(and_how_many_O_each_metal_has)": "Ga at 1.85 Å (5 O), Zn at 2.15 Å (4 O), In at 2.23 Å (6 O), In at 2.25 Å (5 O)", "from_the_defect_Å": 2.44, "in_the_perfect_film": "Ga at 1.81 Å (4 O), In at 2.15 Å (5 O), In at 2.17 Å (7 O)", "moved_from_there_Å": 0.74, "in_the_perfect_film_in_r²SCAN": {"C_Q_MHz": 4.01, "η": 0.14}, "C_Q_MHz": {"r²SCAN": 3.8, "LAK": 3.53, "HSE06": 4.05}, "η": {"r²SCAN": 0.53, "LAK": 0.56, "HSE06": 0.51}}, {"nucleus": "⁷¹Ga of atom 43", "is": "the most changed metal within 4 Å", "neighbours": "O at 1.85, 1.88, 1.92, 1.94 and 2.23 Å; nearest metal Zn at 2.91 Å", "from_the_defect_Å": 2.34, "in_the_perfect_film": "O at 1.81, 1.84, 1.87 and 1.93 Å; nearest metal Zn at 2.95 Å", "moved_from_there_Å": 0.49, "in_the_perfect_film_in_r²SCAN": {"C_Q_MHz": -22.6, "η": 0.76}, "C_Q_MHz": {"r²SCAN": -28.7, "LAK": -28.9, "HSE06": -29.8}, "η": {"r²SCAN": 0.48, "LAK": 0.48, "HSE06": 0.46}}], "other_atoms_within_4_Å": {"columns": "the atom (and its neighbours), its distance from the defect in Å, C_Q in MHz in the perfect film in r²SCAN, the same here in r²SCAN, LAK and HSE06, and η here in r²SCAN", "rows": ["O 75 (InGa2) 1.99 2.87 4.43 4.05 4.70 0.25", "In 5 (5 O) 2.47 -248 159 157 170 0.81", "Zn 62 (4 O, was 5 O) 2.64 11.3 35.9 36.3 36.4 0.33", "O 82 (In3Ga) 2.75 2.55 2.83 2.79 2.90 0.82", "In 3 (5 O) 2.86 -259 -106 -103 -111 0.99", "O 150 (InGaZn2) 2.91 4.47 4.47 4.21 4.64 0.39", "O 116 (InGa2) 2.95 5.48 5.04 4.66 5.30 0.28", "O 118 (InGaZn) 3.08 4.11 4.15 3.98 4.28 0.65", "O 74 (InGa2Zn, was InGaZn2) 3.15 2.91 2.76 2.53 2.92 0.37", "O 119 (Ga2Zn2) 3.17 -1.88 3.08 3.04 3.14 0.83", "Zn 61 (5 O) 3.18 17.6 21.1 21.4 21.3 0.82", "O 141 (InGaZn2) 3.24 -2.23 -2.82 -2.76 -2.91 0.40", "In 15 (6 O, was 7 O) 3.25 -191 -80 -78 -84 0.45", "Ga 45 (4 O) 3.65 22.0 13.0 13.1 13.5 0.79", "Zn 67 (4 O) 3.69 20.4 19.3 19.8 20.0 0.77", "O 99 (InGaZn2) 3.80 -3.44 -3.17 -3.02 -3.33 0.83", "O 133 (In2GaZn, was InGaZn) 3.95 -2.67 -2.15 -2.08 -2.20 0.78"]}, "run_times": ["r²SCAN ground state, with core levels and field gradients, in VASP, 2 runs (167 to 168 atoms): 743 to 799 s each on 16 vCPUs (AMD EPYC, Intel Xeon).", "LAK ground state, with core levels and field gradients, in VASP (167 atoms): 835 s on 16 vCPUs (Intel Xeon).", "HSE06 ground state, with core levels and field gradients, in VASP (167 atoms): 4,016 s on 16 vCPUs (AMD EPYC)."]}